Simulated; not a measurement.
{"formula": "Rh2MnPb", "space_group": "Fm-3m", "property": "relaxed structure and formation energy", "method": {"name": "r²SCAN", "program": "our DFT code", "known_error": "On magnetic metals in our tests, it missed measured formation enthalpies by 0.08 eV per atom and volumes by 2% on average. Its competing phases and elements may have used one too. Put on one zero, their energies agreed within 0.13 meV per atom in nine of ten, but about one magnetic run in fifty ended in another state."}, "notes": ["A learned potential took the relaxation's first steps, and DFT finished it. No distortion of lower symmetry was looked for, except any that an order of spins or orbitals brings, so the crystal may be unstable against one.", "The values with spin–orbit coupling rest on a further run, with no atom moved and the spins started along c. All the others leave it out. In our tests on six compounds, our DFT code and VASP differed by 0.01 eV per atom on average in the coupling's effect on the formation energy.", "The hull is built from a list of measured and predicted phases of these elements, in the same method. Most of those were relaxed by a learned potential and then loosely by DFT, which in a few left the potential's cell as it was.", "In our tests the cohesive energies of 22 transition metals missed by 0.4 eV per atom on average, and a compound carries its elements' errors in proportion.", "Without spin–orbit coupling, which lowers free atoms of Tl, Pb, Bi and Po, the cohesive energy is too high.", "The states at the Fermi level are averaged over about 0.1 eV.", "The formation energy is relative to fcc Rh, antiferromagnetic δ-Mn (lower in r²SCAN than its usual form) and fcc Pb.", "Our list of phases has no other structure of this formula, so none was compared.", "r²SCAN can give a metal moments that are too large, or that the real one lacks, and can choose the wrong order."], "values": {"formation_energy_eV_per_atom": -0.284, "energy_above_hull_meV_per_atom": 4, "cohesive_energy_eV_per_atom": 4.52, "band_gap_eV": 0.0, "states_at_fermi_level_per_eV_per_atom": 0.32, "unenhanced_sommerfeld_coefficient_mJ_per_K2_per_mol_of_atoms": 0.75, "density_g_per_cm3": 12.1, "volume_Å3_per_atom": 16.06, "magnetic_order": "ferromagnetic", "kind_of_order_is_decided_in_this_method": true, "net_moment_μB_per_formula_unit": 5.04, "formation_energy_with_spin_orbit_eV_per_atom": -0.267, "band_gap_with_spin_orbit_eV": 0.0, "states_at_fermi_level_with_spin_orbit_per_eV_per_atom": 0.34, "dimensions_of_bonding": 3, "is_polar": false, "nearest_neighbours_Å": {"Rh–Mn": 2.75, "Rh–Pb": 2.75}, "neighbours": {"Rh": "4 Pb at 2.75 Å, 4 Mn at 2.75 Å and 6 Rh at 3.18 Å", "Mn": "8 Rh at 2.75 Å and 6 Pb at 3.18 Å", "Pb": "8 Rh at 2.75 Å and 6 Mn at 3.18 Å"}, "lowest_mixture_of_other_formulas": [{"formula": "MnRh", "space_group": "Pm-3m", "share_of_atoms": 0.5, "formation_energy_eV_per_atom": -0.42, "structure_is_from": "the Materials Project"}, {"formula": "RhPb", "space_group": "P-62m", "share_of_atoms": 0.5, "formation_energy_eV_per_atom": -0.156, "structure_is_from": "our own calculations"}], "energy_above_that_mixture_meV_per_atom": 4}, "measured": ["Measured at an unlisted temperature: a = 6.332 Å (Suits, Physical Review B 14, 4131, 1976; COD 1522968). The relaxed volume is 1.2% larger.", "The measured net moment is 4.12 μB per formula unit (quoted by Kurtulus et al., arXiv:cond-mat/0406588, 2004).", "The measured Curie temperature is 338 K (quoted by Benichou et al., Revista Mexicana de Física, 2022).", "A measured moment includes the orbital part, which a calculation without spin–orbit coupling leaves out.", "Measured: saturation moment per atom 1.03 μB (L2_1).", "Measured: saturation moment per atom 1.03 μB (saturation magnetisation).", "Measured: volume 15.87 Å³/atom (diffraction)."], "structure": {"cell": {"a": 6.357}, "sites": [["Rh", "8c", 0.25, 0.25, 0.25], ["Mn", "4a", 0, 0, 0], ["Pb", "4b", 0.5, 0.5, 0.5]], "relaxed_in": "r²SCAN", "before_relaxation": {"source": "a measured one from the Crystallography Open Database", "space_group": "Fm-3m", "cell": {"a": 6.332}, "sites": [["Rh", "8c", 0.25, 0.25, 0.25], ["Mn", "4a", 0, 0, 0], ["Pb", "4b", 0.5, 0.5, 0.5]]}}, "notes_on_the_results": {"notes": ["The RhPb in the mixture lies 9 meV per atom below a measured form, which is in space group P6/mmm (COD 1537877).", "The relaxed crystal is itself among the listed phases, one from the Materials Project, and the Materials Project or the COD lists a sample in its space group."]}, "run_times": {"relaxation_and_ground_state": ["The learned potential PET-OMat, first guess at the structure, which DFT may not use (4 atoms): 7 s on 4 vCPUs (Intel Xeon).", "Our DFT code, r²SCAN single point, 7 runs (spin-polarised): from 5 s (4 atoms, 5×5×5 k-mesh) to 38 s (8 atoms, 640 k-points) on 4 vCPUs, summing to 93 s.", "Our DFT code, r²SCAN single point, 2 runs (16 atoms, spin-polarised, light settings): 7 s (216 k-points) and 7 s (256 k-points) on 16 vCPUs (AMD EPYC).", "Our DFT code, r²SCAN relaxation (4 atoms, 8×8×8 k-mesh, spin-polarised, 4 steps): 9 s on 4 vCPUs (AMD EPYC).", "Our DFT code, r²SCAN relaxation, 3 runs (spin-polarised): from 7 s (8 atoms, 294 k-points, 2 steps) to 13 s (8 atoms, 294 k-points, 7 steps) on 16 vCPUs (AMD EPYC), summing to 29 s.", "Our DFT code, r²SCAN single point (4 atoms, 9×9×9 k-mesh, spin-polarised, light settings): 12 s on 4 vCPUs (AMD EPYC).", "Our DFT code, r²SCAN single point with band energies (4 atoms, 15×15×15 k-mesh, bands at 132 k-points, spin-polarised): 19 s on 4 vCPUs (AMD EPYC).", "Our DFT code, r²SCAN single point with density of states (4 atoms, 13×13×13 k-mesh, spin-polarised): 13 s on 4 vCPUs (AMD EPYC).", "Our DFT code, r²SCAN+SOC single point with density of states (4 atoms, 13×13×13 k-mesh): 55 s on 16 vCPUs (AMD EPYC).", "Together these used 36 vCPU-minutes."]}}